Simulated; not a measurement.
{"formula": "Sc2MgRh5B2", "space_group": "P4/mbm", "property": "electric field gradients and quadrupole couplings", "method": {"name": "r²SCAN", "program": "dft", "known_error": "In our tests on 74 crystals, 83 quadrupole couplings of various elements lay typically 10% from the measured ones, and within 25% four times in five, though small ones can be far off."}, "notes": ["The gradients are for atoms at rest. Vzz is the tensor's principal value of largest size. A coupling is the size of eQVzz/h, for the isotope's tabulated quadrupole moment Q (Stone, IAEA, INDC(NDS)-0833, 2021). A site's number counts its element's sites in the structure's order."], "caution": "Some of these results are doubtful; see the notes after them.", "structure": {"cell": {"a": 9.391, "c": 3.039}, "sites": [["Sc", "4g", 0.1761, 0.6761, 0], ["Mg", "2a", 0, 0, 0], ["Rh", "2c", 0, 0.5, 0.5], ["Rh", "8j", 0.0706, 0.221, 0.5], ["B", "4g", 0.3752, 0.8752, 0]], "relaxed_in": "r²SCAN", "starting_structure": "a calculated one from the Alexandria database"}, "values": {"sites": {"Sc": {"Vzz_1e21_V_per_m2": 2.31, "asymmetry": 0.46, "isotope": "45Sc", "quadrupole_coupling_size_MHz": 12.3, "highest_NQR_line_MHz": 2.58}, "Mg": {"Vzz_1e21_V_per_m2": 0.18, "asymmetry": 0.0, "isotope": "25Mg", "quadrupole_coupling_size_MHz": 0.874, "highest_NQR_line_MHz": 0.262}, "Rh1": {"Vzz_1e21_V_per_m2": -8.29, "asymmetry": 0.4}, "Rh2": {"Vzz_1e21_V_per_m2": -2.57, "asymmetry": 0.08}, "B": {"Vzz_1e21_V_per_m2": 0.3, "asymmetry": 0.01, "Vzz_axis": "at right angles to c", "isotope": "11B", "quadrupole_coupling_size_MHz": 0.293, "highest_NQR_line_MHz": 0.147}}}, "ground_state": {"method": "r²SCAN", "program": "dft", "energy_above_hull_meV_per_atom": 0, "magnetic_order": "none"}, "notes_on_the_results": {"notes": ["Among the atoms of B, Vzz lies along 2 different directions.", "By Löwdin's projections, B's p orbital along the axis of Vzz holds 0.87 electrons, and the two across it 0.87 each on average. These counts move charge from anions to cations, so they compare only between sites with like neighbours, and to about 0.03 electron. In our tests an imbalance of under 0.2 electron followed the gradient poorly.", "At Sc, Mg, Rh1 and Rh2, a coarser mesh of k-points may change the gradient by up to a quarter, or by 0.04 × 10²¹ V/m² where it is small."]}, "run_times": {"this_property": ["r²SCAN single point with electric field gradients, 2 runs (20 atoms): 8 s (324 k-points) and 21 s (700 k-points) on 16 vCPUs (AMD EPYC).", "r²SCAN single point (20 atoms, 324 k-points): 13 s on 16 vCPUs (AMD EPYC).", "Together these used 11 vCPU-minutes."]}}